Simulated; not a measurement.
{"formula": "Ac2FeN3", "space_group": "Immm", "property": "relaxed structure and formation energy", "method": {"name": "r²SCAN", "program": "dft", "known_error": "On compounds other than oxides and halides in our tests, it missed measured formation enthalpies by 0.06 eV per atom and volumes by 1.6% on average."}, "notes": ["A learned potential took the relaxation's first steps, and DFT finished it. No distortion of lower symmetry was looked for, except any that an order of spins or orbitals brings, so the crystal may be unstable against one.", "The values with spin–orbit coupling rest on a further run, with no atom moved and the spins started along c. All the others leave it out.", "The hull is built from a list of measured and predicted phases of these elements, in the same method. Most of those were relaxed by a learned potential and then loosely by DFT, which in a few left the potential's cell as it was.", "In our tests the cohesive energies of 22 transition metals missed by 0.4 eV per atom on average, and a compound carries its elements' errors in proportion.", "A label such as N1 counts that element's sites, in the structure's order.", "The formation energy is relative to ferromagnetic bcc Fe, fcc Ac and N₂ molecules.", "Our list of phases has no other structure of this formula, so none was compared.", "Actinium has no stable isotope, so this crystal is radioactive.", "Its gap is called direct or indirect in the zone of the magnetic cell, which is twice as large as the crystal's primitive cell and folds its bands.", "r²SCAN can choose the wrong magnetic order, or give one to a crystal that really has none."], "caution": "Some of these results are doubtful; see the notes after them.", "structure": {"cell": {"a": 3.858, "b": 3.91, "c": 13.069}, "sites": [["Fe", "2a", 0, 0, 0], ["Ac", "4i", 0, 0, 0.3546], ["N", "2d", 0.5, 0, 0.5], ["N", "4i", 0, 0, 0.152]], "relaxed_in": "r²SCAN", "before_relaxation": {"source": "a guess, made by putting other elements into another crystal's structure, and relaxing or resizing it with learned potentials", "space_group": "Immm", "cell": {"a": 3.831, "b": 3.977, "c": 13.104}, "sites": [["Fe", "2a", 0, 0, 0], ["Ac", "4i", 0, 0, 0.3565], ["N", "2d", 0.5, 0, 0.5], ["N", "4i", 0, 0, 0.1506]]}}, "values": {"formation_energy_eV_per_atom": -1.024, "energy_above_hull_meV_per_atom": 33, "cohesive_energy_eV_per_atom": 5.37, "band_gap_eV": 0.39, "gap_is_direct": false, "least_direct_gap_eV": 0.56, "density_g_per_cm3": 9.3, "volume_Å3_per_atom": 16.43, "magnetic_order": "antiferromagnetic", "kind_of_order_is_decided_in_this_method": true, "net_moment_μB_per_formula_unit": 0.0, "formation_energy_with_spin_orbit_eV_per_atom": -1.024, "band_gap_with_spin_orbit_eV": 0.41, "dimensions_of_bonding": 3, "is_polar": false, "nearest_neighbours_Å": {"Fe–N": 1.95, "Ac–N": 2.65}, "neighbours": {"Fe": "4 N (2 at 1.95 and 2 at 1.99 Å) and 8 Ac at 3.34 Å", "Ac": "7 N (1 at 2.65, 2 at 2.71 and 4 at 2.75 Å), 4 Fe at 3.34 Å and 9 Ac at 3.80 to 3.91 Å", "N1": "2 Fe at 1.95 Å (180° apart) and 4 Ac at 2.71 Å", "N2": "1 Fe at 1.99 Å and 5 Ac (1 at 2.65 and 4 at 2.75 Å)"}, "shortest_distances_of_other_pairs_Å": {"Fe–Fe": 3.86}, "lowest_mixture_of_other_formulas": [{"formula": "AcFeN2", "space_group": "P3_121", "share_of_atoms": 0.667, "formation_energy_eV_per_atom": -0.94, "structure_is_from": "Alexandria"}, {"formula": "AcN", "space_group": "P6_3mc", "share_of_atoms": 0.333, "formation_energy_eV_per_atom": -1.291, "structure_is_from": "the Materials Project"}], "energy_above_that_mixture_meV_per_atom": 33}, "notes_on_the_results": {"notes": ["Through its 4 N, Fe shares edges with 8 Ac, and corners with 2 Fe (Fe–N–Fe 180°) and 2 Ac. Through its 7 N, Ac shares faces with 2 Ac, edges with 4 Fe and 7 Ac, and corners with 1 Fe and 6 Ac.", "The relaxed crystal is itself among the listed phases, one built by analogy with a form of Ce₂MnN₃.", "Without a U, the gap in r²SCAN of a compound with moments on an open d shell can be several times too narrow."]}, "run_times": {"relaxation_and_ground_state": ["The learned potential PET-OMat, first guess at the structure, which DFT may not use (6 atoms): 8 s on 4 vCPUs (Intel Xeon).", "r²SCAN single point, 7 runs: from 9 s (6 atoms, 336 k-points, light settings) to 33 s (6 atoms, 480 k-points, spin-polarised, light settings) on 4 vCPUs (AMD EPYC), summing to 2.8 min.", "r²SCAN single point, 5 runs (spin-polarised): from 10 s (12 atoms, 240 k-points, light settings) to 26 s (12 atoms, 200 k-points) on 16 vCPUs, summing to 99 s.", "r²SCAN relaxation, 2 runs (spin-polarised): 1.7 min (12 atoms, 108 k-points, 6 steps) and 1.7 min (6 atoms, 392 k-points, 10 steps) on 16 vCPUs (AMD EPYC).", "r²SCAN single point with band energies, 2 runs (12 atoms, 200 k-points, spin-polarised): 44 s (bands at 199 k-points) and 49 s (bands at 17 k-points) on 16 vCPUs.", "r²SCAN single point with band energies (12 atoms, 64 k-points, bands at 15 k-points, spin-polarised): 61 s on 4 vCPUs (AMD EPYC).", "r²SCAN+SOC single point with band energies (12 atoms, 64 k-points, bands at 15 k-points): 83 s on 16 vCPUs (AMD EPYC).", "Together these used 2.4 vCPU-hours."]}}